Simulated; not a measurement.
{"formula": "Cu2MgSiSeS3", "space_group": "Cm", "property": "point defect", "of": {"defect": "F on Se's site"}, "method": {"name": "HSE06 supercell at one k-point, with the atoms held where r²SCAN left them after a search in PBEsol, and corrected for its size", "program": "VASP 6.6.1, with our DFT code for the band gap and the permittivities, and pydefect 0.10.1 for the correction"}, "notes": ["Charges from +1 to −1 were calculated, in a supercell of 48 atoms whose images lie 10.1 Å apart. There, at one mean-value k-point, away from Γ, VASP relaxed eleven defect structures with PBEsol, and then, with r²SCAN, the best at each charge that the defect held. A relaxation stops, often at its first step in the second functional, once it is predicted to gain under 4 meV more in the first or 8 meV in the second, and that gain is counted. One that runs out of steps may have up to 50 meV left. The size correction (after Kumagai and Oba) uses a static permittivity of 8.4 to 8.6 by axis.", "Only the nearest neighbours are listed, so longer bonds may be left out.", "The remaining notes are on the crystal's structure and ground state.", "r²SCAN puts Cu's and Ag's filled d levels too high, so such a compound's gap is typically 0.6 to 1.1 eV too narrow, and can close."], "caution": "Some of these results are doubtful; see the notes after them.", "structure": {"cell": {"a": 7.73, "b": 7.718, "c": 6.441, "beta": 126.28}, "sites": [["Cu", "4b", 0, 0.236, 0], ["Mg", "2a", 0.4921, 0, 0.4727], ["Si", "2a", 0.9837, 0, 0.4826], ["Se", "2a", 0.3494, 0, 0.746], ["S", "2a", 0.8867, 0, 0.7336], ["S", "4b", 0.3639, 0.2769, 0.234]], "relaxed_in": "r²SCAN", "starting_structure": "a calculated one from the Open Quantum Materials Database"}, "values": {"host_band_gap_eV": 2.69, "stable_charges": [1, -1], "transition_levels": [{"charges": "+1/-1", "above_valence_band_eV": 1.7, "below_conduction_band_eV": 0.99}]}, "ground_state": {"method": "r²SCAN", "program": "our DFT code", "energy_above_hull_meV_per_atom": 15, "magnetic_order": "none"}, "notes_on_the_results": {"notes": ["VASP then ran HSE06 on four of the defect's structures and on the perfect cell, with the atoms held. Those are the states that were stable in r²SCAN or might become so, and the hybrid hasn't tested any other charge. The valence-band top is the perfect cell's highest level, moved by r²SCAN's step from its k-point to the true top, and the gap of 2.7 eV is HSE06's by our DFT code.", "As the Fermi level rises through the gap, the defect's charge goes from +1 to −1. (+1/−1) lies 1.70 eV above the valence-band top and 0.99 eV below the conduction-band bottom. It takes more than one electron at once (negative U), and there the charge 0 lies 0.38 eV higher.", "Counting from the valence-band top, the study from r²SCAN's energies, in the same gap, has (+1/−1) at 1.68 eV.", "At a charge of +1, it has 1 Si at 1.71 Å and 1 Mg at 2.16 Å, where Se had 1 Si at 2.28 Å, 2 Cu at 2.44 Å and 1 Mg at 2.57 Å (of which 2 Cu are now 3.50 to 3.54 Å away), and lies 0.9 Å off the site. At a charge of −1, it has 1 Mg at 1.84 Å and 2 Cu at 2.35 to 2.39 Å, where Se had 1 Si at 2.28 Å, 2 Cu at 2.44 Å and 1 Mg at 2.57 Å (of which 1 Si is now 3.05 Å away), and lies 1.0 Å off the site, and one Mg atom has moved 0.7 Å towards the defect's site.", "HSE06 often makes so wide a gap too narrow, by a few tenths of an eV or, in the widest, by over 2 eV, so levels may lie further from one edge or both than is given, and one just inside the true gap may be missed."], "on_the_method": {"known_error": "Twenty donors' levels were 0.13 eV from measured ones on average, but the eight deeper than 0.1 eV were 0.3 off and the worst 1.2."}}, "run_times": {"this_property": ["Our DFT code, r²SCAN single point (8 atoms, 60 k-points): 10 s on 4 vCPUs (AMD EPYC).", "Our DFT code, HSE06 single point with band energies (8 atoms, 60 k-points, bands at 3 k-points): 53 s on 16 vCPUs (AMD EPYC).", "Our DFT code, r²SCAN single point with band energies (8 atoms, 128 k-points, bands at 4 k-points): 16 s on 4 vCPUs (AMD EPYC).", "Our DFT code, r²SCAN DFPT Γ-point phonons, permittivity and Born charges with their ground state (8 atoms, 100 k-points, further k-points of its own for the field's response): 38 s on 16 vCPUs (AMD EPYC).", "pydefect, finite-size charge corrections, 15 runs: 2 to 3 s each on 4 vCPUs (AMD EPYC), summing to 33 s.", "Its runs, timed or not, include those on the perfect crystal, and the semilocal search for the defect's structures."]}}